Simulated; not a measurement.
{"formula": "C10H9CuN3O6PV", "space_group": "P-1", "property": "band gap", "method": {"name": "HSE06, without phonons or spin–orbit coupling", "program": "dft", "known_error": "In our tests on nine magnetic oxides of copper, HSE06's gap was always wider than the measured one, by 1.4 eV on average."}, "notes": ["The least direct gap is taken within one spin.", "HSE06's band edges were sought on its k-mesh, at points where the ground state's bands lie at or near their edges, and where its own levels pointed to a narrower gap. So a place that symmetry doesn't fix is usually taken from those bands, and is only rough.", "Excitations within a partly filled d shell can absorb light far below this gap.", "Coordinates of k are in the reciprocal axes of the conventional cell.", "The remaining notes are on the crystal's structure and ground state.", "r²SCAN binds monovalent Cu in oxides too weakly against divalent Cu and the metal, by about 0.1 eV for each Cu atom in our test against measurement. So it makes Cu₂O unstable against CuO and Cu, though the real one is stable.", "r²SCAN+rVV10 can choose the wrong magnetic order, or give one to a crystal that really has none."], "caution": "The crystal's structure or ground state is in some doubt; see the notes after the results.", "structure": {"cell": {"a": 7.258, "b": 9.206, "c": 10.339, "alpha": 110.41, "beta": 107.27, "gamma": 86.62}, "sites": [["Cu", "2i", 0.1984, 0.5156, 0.2564], ["V", "2i", 0.4084, 0.6908, 0.1032], ["C", "2i", -0.0164, 0.7831, 0.8079], ["C", "2i", 0.0323, 0.0722, 0.3459], ["C", "2i", 0.0267, 0.918, 0.7918], ["C", "2i", 0.1299, 0.198, 0.461], ["C", "2i", 0.1709, 0.3315, 0.4362], ["C", "2i", 0.3247, 0.798, 0.4815], ["C", "2i", 0.3214, 0.6007, 0.5717], ["C", "2i", 0.4198, 0.9008, 0.6155], ["C", "2i", 0.4196, 0.6997, 0.7119], ["C", "2i", 0.4706, 0.8494, 0.7331], ["P", "2i", 0.1864, 0.3768, 0.9188], ["O", "2i", 0.0222, 0.3266, 0.7823], ["O", "2i", 0.1397, 0.3875, 0.0546], ["O", "2i", 0.3546, 0.2593, 0.9023], ["O", "2i", 0.2813, 0.5368, 0.9368], ["O", "2i", 0.2862, 0.8431, 0.1269], ["O", "2i", 0.4254, 0.62, 0.2335], ["N", "2i", 0.1162, 0.3404, 0.3034], ["N", "2i", 0.2796, 0.6491, 0.4587], ["N", "2i", 0.2719, 0.4527, 0.5548], ["H", "2i", 0.0006, 0.9666, 0.3609], ["H", "2i", 0.026, 0.7699, 0.9123], ["H", "2i", 0.1053, 0.0135, 0.8852], ["H", "2i", 0.2821, 0.8301, 0.3859], ["H", "2i", 0.1724, 0.1991, 0.5711], ["H", "2i", 0.3323, 0.4249, 0.645], ["H", "2i", 0.4558, 1.0183, 0.6281], ["H", "2i", 0.4514, 0.0728, 0.1605], ["H", "2i", 0.4528, 0.6552, 0.7999]], "relaxed_in": "r²SCAN+rVV10", "starting_structure": "a measured one from the Crystallography Open Database"}, "values": {"band_gap_eV": 2.74, "gap_type": "indirect", "valence_top_at": "zone-boundary point k = (0, 0.5, 0)", "conduction_bottom_at": "zone-boundary point k = (0.5, 0, −0.5)", "least_direct_gap_eV": 2.85, "least_direct_gap_at": "near k = (0.16, 0.42, −0.64)", "sizes_of_the_largest_moments_within_atomic_spheres_μB": {"Cu": 0.75}}, "ground_state": {"method": "r²SCAN+rVV10", "program": "dft", "energy_above_hull_meV_per_atom": 196, "band_gap_eV": 1.3, "magnetic_order": "ferromagnetic", "kind_of_order_is_decided_in_this_method": false}, "notes_on_the_results": {"notes": ["Both edges belong to the minority spin.", "The remaining notes are on the crystal's structure and ground state.", "The crystal's relaxation moved far from the starting structure.", "Its volume ends 8% smaller and its cell's b ends 7% shorter than in the measured structure from which it began. The calculation leaves out thermal and zero-point expansion.", "The magnetic order is undecided, since the lowest states are too close to rank with confidence.", "The gap depends on the order: in r²SCAN+rVV10 and on the same k-points, another state, with opposed spins and no net moment, has a gap that is 0.06 eV wider."]}, "run_times": {"this_property": ["HSE06 single point with band energies (62 atoms, 12 k-points, bands at 7 k-points, spin-polarised): 84 s on 32 vCPUs (AMD EPYC)."]}}